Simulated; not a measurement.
{"layers_of": "Me-amd", "formula": "C4H9N2", "series": "Only the coverage changes.", "abbreviations": {"Me-amd": "N,N'-dimethylacetamidinate, C4H9N2"}, "face": "NiSi₂(111)", "about": "Part of a network of reactions for the thermal atomic layer deposition of NiSi2 on itself. The slab was cut from the crystal at rev-vdW-DF2's lattice (a = 5.437 Å), and is 10.9 Å thick, with its lowest 50% of atoms held and Si outermost. In rev-vdW-DF2 it had the lowest surface energy of 18 endings of 9 low-index faces that aren't polar, each in its smallest cell, at chemical potentials midway between those of the film's equilibria with its two neighbouring solids. In rev-vdW-DF2's tests of this slab with Cl, CO and an adatom, a finer k-mesh than the energies' moved an energy of adsorption by up to 0.02 eV (2.5%), a wider cell (where the site was the same) by 0.009 eV (1.1%), and more held layers by 0.01 eV (1.2%), where the percentages are of those energies' mean size.", "method": "Plane-wave PAW DFT in our DFT code. rev-vdW-DF2 made the structures and vibrations, from starts that learned potentials proposed, and r²SCAN+rVV10, optB88-vdW and RPBE are single points on those structures. optB88-vdW is close kin to rev-vdW-DF2, so their agreement shows little. RPBE has no dispersion, so it binds large fragments too weakly, to the slab and to each other. A star marks what is adsorbed. Energies are electronic, with no zero-point energy unless they say so. PET-MAD ran with D3 dispersion. The slab is Ni36Si72, with its lowest 54 atoms held, in a cell of 1.15 nm² by 30 Å, with a dipole correction. Its k-mesh is 2×2 shifted for structures and 3×3 shifted for energies, which are extrapolated from a Gaussian smearing of 0.2 eV. Each energy had a search for lower electronic states. rev-vdW-DF2's also tested for a magnet, and the other methods have spin only where it found one. Each layer is the lowest that was found with every copy whole and touching the slab, and with no atom of the slab over about 1.8 Å from its site. It has to repeat with the cell, so an order that doesn't fit is missed. Copies may not come within bonding distance, of about 1.25 single bonds, except by metal, Si or B atoms, or as bare P. Nothing here tests a layer against breaking up, or against a compound of the film. The cell holds only a few copies, and some counts can't pack evenly in it. So where the binding jumps, and by how much, depends on the cell as well as on the ligand. ", "known_errors": ["Against 9 binding energies of H, O and small molecules on Ru, Rh and Ir, derived from measurements, the mean absolute error was 0.33 eV (29% of the mean size) in rev-vdW-DF2, 0.49 (43%) in r²SCAN+rVV10, 0.33 (29%) in optB88-vdW and 0.29 (25%) in RPBE. In rev-vdW-DF2, all of them were too strong. RPBE's error is mostly that of NH₃ and two alkanes, which it binds too weakly or not at all. In rev-vdW-DF2, 7 differences between them of over 0.2 eV (0.61 on average) were 25% off, and 100% had the right sign. So rev-vdW-DF2 missed our pass mark (0.2 eV and 25%, with differences under 50% off and 85% right in sign). Trends between faces are barely tested. No measured case had a halogen, a precursor or a large ligand, or was on Mo or a compound.", "Against the 7 densest layers seen in vacuum on Ru and Rh, the mean absolute error was 0.10 of a layer (17% of the mean size) in rev-vdW-DF2, 0.14 (23%) in r²SCAN+rVV10, 0.10 (17%) in optB88-vdW and 0.08 (14%) in RPBE. Ours end where one more molecule binds by under 30 kT, partly at assumed temperatures, and Cl's and Br's were 56% and 31% too dense in rev-vdW-DF2, though slow sticking may limit the measured ones. Against 2 measured falls of binding with coverage on Ru, the mean absolute error was 0.18 eV (41% of the mean size) in rev-vdW-DF2, 0.15 (34%) in r²SCAN+rVV10, 0.18 (40%) in optB88-vdW and 0.07 (16%) in RPBE. So rev-vdW-DF2 met our pass mark (20% in the layers, and 0.2 eV and 50% in the falls). No measured case was of a large ligand, or on Mo or a compound.", "For 42 random fragments and faces, a search twice as long from another seed differed by 0.010 eV a copy on average over 216 counts (4% of their mean change with coverage), and 0.24 at worst, where no atom of the slab had moved by over 0.8 Å. Where one had, it was 0.037 eV a copy on average over 69 counts (11% of their mean change with coverage), and 0.23 at worst.", "In 54 random cases with no spin in the narrower cells, VASP's r²SCAN+rVV10 gave the changes in a copy's mean energy with coverage within 0.011 eV of this program's on average (2.4% of their mean size), and 0.05 eV at worst."], "search": "At each count the learned potential PET-MAD began 80 to 96 relaxations, of ordered and random arrangements and of changes to the lowest. Another learned potential also ranked the lowest, with short anneals. DFT relaxed up to 4 of each count, and a lower one may exist.", "reaction": "4 CH4(g) + 2 NH3(g) → Me-amd* + 6.5 H2(g)", "how_to_read": "A further copy's energy is the mean for those added since the row before. Structures have z from the clean slab's highest atom, and leave out H. Distances between copies leave out H.", "clean_face_in_rev-vdW-DF2": {"sides_Å": [[11.53, 0.0], [-5.77, 9.99]], "repeats_of_its_smallest_cell": 9, "work_function_eV": 4.74, "highest_atoms_Å": "Si 0.06 2.19 -1.44; Si -1.87 5.52 -1.44; Si -3.79 8.85 -1.44; Si 3.90 2.19 -1.44; Si 1.98 5.52 -1.44; Si 0.06 8.85 -1.44; Si 7.75 2.19 -1.44; Si 5.82 5.52 -1.44; Si 3.90 8.85 -1.44; Ni 1.98 1.08 -0.72; Ni 0.06 4.41 -0.73; Ni -1.87 7.74 -0.72; Ni 5.82 1.08 -0.72; Ni 3.90 4.41 -0.72; Ni 1.98 7.74 -0.72; Ni 9.67 1.08 -0.72; Ni 7.75 4.41 -0.72; Ni 5.82 7.74 -0.72; Si 5.82 9.96 0.00; Si 9.67 3.30 0.00; Si 7.75 6.63 0.00; Si -1.87 9.96 0.00; Si 1.98 3.30 0.00; Si 0.06 6.63 0.00; Si 1.98 9.96 0.00; Si 5.82 3.30 0.00; Si 3.90 6.63 0.00"}, "layers": [{"copies": 1, "per_nm²": 0.9, "each_further_copy_eV": {"rev-vdW-DF2": 3.05, "r²SCAN+rVV10": 3.48, "optB88-vdW": 2.89, "RPBE": 4.9, "range": "2.01 eV, 56% of their mean size (0.59 eV without RPBE)", "signs": "agree"}, "in_rev-vdW-DF2": {"copies_by_their_bonds": {"N to 1 Si (×2)": 1}, "bonds_to_the_slab_Å": {"N–Si": "1.87"}, "mean_bader_charge_e": -0.84, "work_function_eV": 3.32, "largest_move_of_a_slab_atom_Å": 0.2, "structure_Å": "C 1.49 3.03 2.67; N 2.22 3.99 1.81; C 2.89 4.99 2.42; C 3.05 4.90 3.92; N 3.42 6.07 1.81; C 3.89 7.18 2.67"}}, {"copies": 2, "per_nm²": 1.7, "each_further_copy_eV": {"rev-vdW-DF2": 3.27, "r²SCAN+rVV10": 3.77, "optB88-vdW": 3.06, "RPBE": 5.34, "range": "2.28 eV, 59% of their mean size (0.71 eV without RPBE)", "signs": "agree"}, "mean_of_all_copies_eV": {"rev-vdW-DF2": 3.16, "r²SCAN+rVV10": 3.63, "optB88-vdW": 2.97, "RPBE": 5.12}, "in_rev-vdW-DF2": {"copies_by_their_bonds": {"N to 1 Si (×2)": 2}, "bonds_to_the_slab_Å": {"N–Si": "1.88 to 1.89"}, "to_the_nearest_other_copy_Å": "3.55", "mean_bader_charge_e": -0.89, "work_function_eV": 2.5, "largest_move_of_a_slab_atom_Å": 0.23, "structure_Å": "C 1.58 3.03 2.72; N 2.27 4.01 1.85; C 3.03 4.95 2.45; C 3.36 4.76 3.91; N 3.53 6.04 1.83; C 4.17 7.07 2.68; C -0.56 6.41 2.67; N 0.23 7.34 1.84; C 0.86 8.36 2.46; C 0.84 8.36 3.97; N 1.46 9.41 1.85; C 1.89 10.54 2.68"}}, {"copies": 3, "per_nm²": 2.6, "each_further_copy_eV": {"rev-vdW-DF2": 3.55, "r²SCAN+rVV10": 4.11, "optB88-vdW": 3.3, "RPBE": 6.04, "range": "2.74 eV, 64% of their mean size (0.81 eV without RPBE)", "signs": "agree"}, "mean_of_all_copies_eV": {"rev-vdW-DF2": 3.29, "r²SCAN+rVV10": 3.79, "optB88-vdW": 3.08, "RPBE": 5.43}, "in_rev-vdW-DF2": {"copies_by_their_bonds": {"N to 1 Si (×2)": 3}, "bonds_to_the_slab_Å": {"N–Si": "1.90 to 1.91"}, "to_the_nearest_other_copy_Å": "3.51", "mean_bader_charge_e": -0.92, "work_function_eV": 1.99, "largest_move_of_a_slab_atom_Å": 0.23, "structure_Å": "C 5.60 10.60 2.70; N 5.25 9.44 1.88; C 4.81 8.32 2.50; C 4.91 8.28 4.01; N 4.26 7.25 1.88; C 3.79 6.14 2.72; C -3.90 6.14 2.72; N -3.43 7.25 1.88; C -2.88 8.32 2.50; C -2.78 8.28 4.01; N -2.44 9.44 1.87; C -2.09 10.60 2.70; C 1.75 10.60 2.70; N 1.40 9.44 1.87; C 0.97 8.32 2.50; C 1.07 8.28 4.01; N 0.41 7.25 1.88; C -0.06 6.14 2.72"}}, {"copies": 4, "per_nm²": 3.5, "each_further_copy_eV": {"rev-vdW-DF2": 4.39, "r²SCAN+rVV10": 4.87, "optB88-vdW": 4.14, "RPBE": 7.26, "range": "3.12 eV, 60% of their mean size (0.73 eV without RPBE)", "signs": "agree"}, "mean_of_all_copies_eV": {"rev-vdW-DF2": 3.56, "r²SCAN+rVV10": 4.06, "optB88-vdW": 3.35, "RPBE": 5.89}, "in_rev-vdW-DF2": {"copies_by_their_bonds": {"N to 1 Si (×2)": 4}, "bonds_to_the_slab_Å": {"N–Si": "1.89 to 1.94"}, "to_the_nearest_other_copy_Å": "3.06 to 3.21", "mean_bader_charge_e": -0.94, "work_function_eV": 1.73, "largest_move_of_a_slab_atom_Å": 0.3, "structure_Å": "C 2.50 2.86 2.59; N 1.75 3.86 1.81; C 0.96 4.73 2.46; C 0.59 4.42 3.90; N 0.43 5.84 1.92; C -0.14 6.82 2.84; C 3.55 -0.22 2.87; N 4.73 -0.07 2.02; C 5.92 -0.01 2.63; C 5.93 -0.09 4.15; N 7.11 0.09 2.01; C 8.27 0.44 2.83; C -3.48 6.17 2.79; N -4.14 7.19 1.96; C -4.80 8.17 2.61; C -4.88 8.11 4.12; N -5.34 9.27 2.03; C -5.77 10.34 2.93; C 6.24 3.21 2.73; N 5.54 4.17 1.89; C 4.78 5.11 2.49; C 4.60 5.04 4.00; N 4.18 6.14 1.86; C 3.47 7.12 2.67"}}, {"copies": 5, "per_nm²": 4.3, "each_further_copy_eV": {"rev-vdW-DF2": 6.01, "r²SCAN+rVV10": 6.57, "optB88-vdW": 5.78, "RPBE": 9.1, "range": "3.32 eV, 48% of their mean size (0.79 eV without RPBE)", "signs": "agree"}, "mean_of_all_copies_eV": {"rev-vdW-DF2": 4.05, "r²SCAN+rVV10": 4.56, "optB88-vdW": 3.83, "RPBE": 6.53}, "in_rev-vdW-DF2": {"copies_by_their_bonds": {"N to 1 Si (×2)": 4, "N to 1 Si": 1}, "bonds_to_the_slab_Å": {"N–Si": "1.86 to 1.99"}, "to_the_nearest_other_copy_Å": "2.83 to 2.99", "mean_bader_charge_e": -0.9, "work_function_eV": 1.97, "largest_move_of_a_slab_atom_Å": 0.44, "structure_Å": "C 3.14 6.87 2.78; N 4.07 7.56 1.89; C 4.90 8.42 2.51; C 5.00 8.31 4.03; N 5.60 9.39 1.89; C 6.21 10.43 2.72; C -1.90 10.68 2.64; N -2.34 9.50 1.89; C -2.80 8.43 2.56; C -2.84 8.47 4.08; N -3.27 7.30 1.99; C -3.53 6.19 2.90; C 6.52 1.73 5.36; N 6.42 2.11 3.97; C 5.79 3.19 3.64; C 5.07 3.97 4.75; N 5.76 3.68 2.36; C 5.33 5.05 2.25; C -2.37 3.07 2.90; N -1.19 3.24 2.04; C -0.02 3.42 2.68; C -0.08 3.60 4.18; N 1.19 3.42 2.08; C 2.34 3.55 2.96; C 2.46 10.21 2.61; N 1.61 9.36 1.77; C 0.82 8.46 2.37; C 0.61 8.56 3.87; N 0.20 7.44 1.74; C -0.33 6.39 2.60"}}], "denser_layers": "The search stopped once further copies bound over 3.5 eV more weakly than a lone one on PET-MAD. The last rows may lie past any real saturation.", "whether_the_methods_agree_on_further_copies": {"margin_eV": 0.05, "on_each_member's_sign": {"agree": 5, "disagree": 0}, "on_each_pair's_order": {"agree": 10, "disagree": 0}}, "run_times": ["a search for a fragment's layers with the learned potential PET-MAD (183 atoms): 3,484 s on 16 vCPUs (AMD EPYC).", "anneals by molecular dynamics, and relaxations with a learned potential, and not DFT, 5 runs (123 to 183 atoms): 42 to 136 s each on one shared H100.", "relaxations with a learned potential, and not DFT, 5 runs (123 to 183 atoms): 1 to 3 s each on one shared H100.", "rev-vdW-DF2 relaxation of a slab in our DFT code, 20 runs (108 to 183 atoms): 33 to 375 s each on 16 vCPUs (AMD EPYC, Intel Xeon).", "rev-vdW-DF2 single point on a slab in our DFT code, with a search for lower electronic states, 7 runs (108 to 183 atoms): 26 to 511 s each on 16 vCPUs (AMD EPYC).", "r²SCAN+rVV10 single point on a slab in our DFT code, with a search for lower electronic states, 6 runs (108 to 183 atoms): 154 to 710 s each on 16 vCPUs (AMD EPYC, Intel Xeon).", "optB88-vdW single point on a slab in our DFT code, with a search for lower electronic states, 6 runs (108 to 183 atoms): 47 to 73 s each on 16 vCPUs (AMD EPYC).", "RPBE single point on a slab in our DFT code, with a search for lower electronic states, 6 runs (108 to 183 atoms): 34 to 73 s each on 16 vCPUs (AMD EPYC)."]}